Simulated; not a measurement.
{"formula": "RbTaCl6", "space_group": "R-3m", "property": "effective masses", "method": {"name": "r²SCAN+rVV10 without spin–orbit coupling or phonons, as the bare bands' conductivity masses, averaged over each edge's carriers at 300 K", "program": "The DFT code and BoltzTraP2 26.3.1", "known_error": "In our tests against HSE06 with spin–orbit coupling, r²SCAN's mean masses were 8% off for the electrons of 12 semiconductors and 13% off for the holes of nine, which were mostly too light."}, "notes": ["A carrier's mass is the harmonic mean over directions.", "The distance to the next band is the least at one k-point, among the states within 0.1 eV of the edge.", "Spin–orbit coupling on its heavy atoms can change the masses markedly.", "Coordinates of k are in the reciprocal axes of the conventional cell.", "The remaining notes are on the crystal's structure and ground state.", "The gap of a halide in r²SCAN+rVV10 is typically 25 to 35% too narrow, by our tests."], "structure": {"cell": {"a": 9.464, "c": 8.601}, "sites": [["Rb", "3a", 0, 0, 0], ["Ta", "3b", 0, 0, 0.5], ["Cl", "18h", 0.1169, 0.8831, 0.6591]], "relaxed_in": "r²SCAN+rVV10", "starting_structure": "a calculated one from the Open Quantum Materials Database"}, "values": {"electron_mass_mₑ": 2.2, "electron_masses_by_direction_mₑ": {"in the ab plane": 2.1, "along c": 2.4}, "electron_density_of_states_mass_mₑ": 4.0, "effective_density_of_conduction_states_at_300_K_per_cm3": 2e+20, "conduction_bottom_at": "zone-boundary point k = (0.5, 0.5, 0)", "distance_to_the_next_conduction_band_eV": 0.11, "hole_mass_mₑ": 1.6, "hole_masses_by_direction_mₑ": {"in the ab plane": 1.2, "along c": 4.1}, "hole_density_of_states_mass_mₑ": 1.8, "effective_density_of_valence_states_at_300_K_per_cm3": 6.1e+19, "valence_top_at": "Γ", "distance_to_the_next_valence_band_eV": 0.44}, "ground_state": {"method": "r²SCAN+rVV10", "program": "dft", "energy_above_hull_meV_per_atom": 18, "magnetic_order": "none"}, "notes_on_the_results": {"notes": ["The remaining notes are on the crystal's structure and ground state.", "The crystal lies 18 meV per atom above another structure of this formula, one from the Materials Project in space group C2/c."]}, "run_times": {"this_property": ["r²SCAN+rVV10 single point with band energies (8 atoms, 54 k-points, bands at 40 k-points): 11 s on 4 vCPUs (Intel Xeon).", "r²SCAN+rVV10 single point with band energies, 4 runs (8 atoms, 54 k-points): from 6 s (bands at 239 k-points) to 10 s (bands at 320 k-points) on 16 vCPUs (Intel Xeon), summing to 33 s.", "BoltzTraP2, band interpolation and Boltzmann transport (8 atoms, 4 bands, 332 irreducible k-points): 4 s on 4 vCPUs (AMD EPYC).", "Together these used 9.8 vCPU-minutes."]}}